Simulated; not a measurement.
{"formula": "V2N", "space_group": "P-31m", "property": "surface energy and work function", "of": {"face": "(1 1 -2 1)", "terminations": ["N, with 3 V at 0.90 Å beneath it as cut", "3 V, with 2 N at 0.17 Å beneath it as cut"]}, "method": {"name": "r²SCAN on a slab", "program": "dft", "known_error": "In our r²SCAN tests, work functions were 0.2 eV too low on average and up to 0.7 (37 faces of 16 crystals), and five elements' mean surface energies within 21% of measurement; compounds' are untested."}, "notes": ["The surface stress is rough: in our test on one face of a metal, it went from 0.8 to 1.9 N/m with the mesh and the thickness.", "The cut breaks 48.5 V–V (2.73 to 2.85 Å) and 16.2 V–N (1.98 Å) bonds per nm², for the two new faces together.", "The slab's two sides differ, so its energy and stress are their means, and any pair of numbers is in the order of the terminations.", "The slab is bare and stoichiometric. A learned potential (PET-OMat) chose its cut and starting positions, from which r²SCAN relaxed it, with its middle held. A reconstruction may have been missed, and no other thickness was tried."], "structure": {"cell": {"a": 4.874, "c": 4.519}, "sites": [["V", "6k", 0.3371, 0, 0.2455], ["N", "1a", 0, 0, 0], ["N", "2d", "1/3", "2/3", 0.5]], "relaxed_in": "r²SCAN", "starting_structure": "a calculated one from the Materials Project", "slab": {"atoms": 45, "thickness_A": 10.7, "surface_cell": {"a": 6.65, "b": 6.65, "gamma": 78.9}}}, "values": {"mean_surface_energy_J_per_m2": 2.47, "work_function_eV": [4.22, 4.43], "mean_tensile_surface_stress_averaged_over_directions_N_per_m": 1.1, "outer_atoms_move_out_from_slab_middle_A": [{"N": -0.2}, {"V": -0.2}]}, "ground_state": {"method": "r²SCAN", "program": "dft", "energy_above_hull_meV_per_atom": 0, "magnetic_order": "none"}, "notes_on_the_results": {"notes": ["Another cut of this face gives 2.44 J/m²."]}, "run_times": {"this_property": ["The learned potential PET-OMat, first guess at the structure, which DFT may not use (9 atoms): 8 s on 4 vCPUs (Intel Xeon).", "The learned potential PET-OMat, screening and relaxations of candidate slabs, 3 runs (at most 112 atoms): from 68 s (1 face) to 4.1 min (12 faces) on 16 vCPUs (AMD EPYC), summing to 6.5 min.", "r²SCAN relaxation in a fixed cell, 4 runs (cell with vacuum): from 20 s to 85 s (both of those: 27 atoms, 64 k-points, 5 steps) on 16 vCPUs, summing to 3.1 min.", "r²SCAN relaxation in a fixed cell, 2 runs (cell with vacuum): 6 s (54 atoms, 32 k-points, 7 steps) and 7 s (90 atoms, 18 k-points, 6 steps) on one H100 GPU.", "r²SCAN single point, 3 runs: from 25 s (9 atoms, 2,160 k-points) to 3.2 min (45 atoms, 81 k-points, cell with vacuum) on 4 vCPUs, summing to 5.3 min.", "r²SCAN single point, 6 runs: from 29 s (27 atoms, 144 k-points, cell with vacuum) to 5.0 min (90 atoms, 45 k-points, cell with vacuum) on 16 vCPUs, summing to 9.6 min.", "r²SCAN single point (9 atoms, 2,511 k-points): 60 s on 4 vCPUs (Intel Xeon Platinum 8488C).", "r²SCAN single point (18 atoms, 1,395 k-points): 98 s on 16 vCPUs (AMD EPYC).", "Together these used 6.0 vCPU-hours and 13 s of an H100.", "These runs were for 6 cuts of its faces together."]}}